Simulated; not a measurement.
{"formula": "CaYNiO4", "space_group": "I4mm", "property": "orbital make-up of the electronic states", "method": {"name": "r²SCAN+U (U = 2.4 eV on Ni), with Löwdin's projections of the states", "program": "our DFT code", "known_error": "In our tests on eleven compounds of Cr to Ni, VASP's U, which acts on other orbitals than our DFT code's, gave the d states 1 to 9 points more of the valence edge, in one made the lowest empty state another band's, and moved the d states' centre up by up to 0.4 eV and the anion's p down by up to 0.6 in the five where those were compared, while another choice of orbitals often changes a share by 10 to 60% of itself."}, "notes": ["Our DFT code projects the states on free atoms' orbitals, made orthogonal by Löwdin's method, and our own script averages over energy, so counts and shares are approximate.", "A shell's centre is the mean energy of the middle 80% of its filled states, over all its element's atoms, and its marks are the means around their 10% and 90% points. Its count includes its share of the bonds, so a formally empty shell has one too.", "What a shell has below the lowest energy that is counted, as in the 2s bands of N, O and F, is left out, so its count can be short.", "Energies are from the Fermi level, and states are counted down to −12 eV. A shell may have gaps between its marks, so its centre is a mean and needn't be a level. Weight in a distant band can pull a mark far out, and the centre too.", "The U lowers the filled states of the shell that it acts on and raises the empty ones, so these figures depend on its size.", "Densities of states are of both spins, and are converged to about 5%, except beside narrow peaks and in dips. Those at the Fermi level are averaged over about 0.1 eV, so beside a steep edge they take in its tail.", "The rest of the states lies in shells that aren't named, such as most elements' outer s, or in no orbital, as between the atoms. Most metals' empty p shells aren't projected on, so their neighbours' counts and shares take in part of that weight.", "The empty d shell of Ca is projected on for the shares, and not for the counts.", "The d shells of Ca and Y are wide enough to take in part of the neighbours' states, so their weight in the filled states and at the Fermi level can be too high.", "The remaining notes are on the crystal's structure and ground state.", "r²SCAN+U can choose the wrong magnetic order, or give one to a crystal that really has none."], "caution": "The crystal's structure or ground state is in some doubt; see the notes after the results.", "structure": {"cell": {"a": 3.702, "c": 11.752}, "sites": [["Ca", "2a", 0, 0, 0], ["Y", "2a", 0, 0, 0.2805], ["Ni", "2a", 0, 0, 0.637], ["O", "2a", 0, 0, 0.4664], ["O", "2a", 0, 0, 0.8092], ["O", "4b", 0, 0.5, 0.1487]], "relaxed_in": "r²SCAN+U (U = 2.4 eV on Ni)", "starting_structure": "a guess, made by putting other elements into a known structure and scaling its cell"}, "values": {"filled_shells": {"Y 4d": {"electrons_per_atom": 1.2, "centre_eV": -3.38, "lower_mark_eV": -5.9, "upper_mark_eV": -1.8}, "Ni 3d": {"electrons_per_atom": 8.0, "centre_eV": -3.99, "lower_mark_eV": -6.3, "upper_mark_eV": -1.5}, "O 2p": {"electrons_per_atom": 5.1, "centre_eV": -3.13, "lower_mark_eV": -6.0, "upper_mark_eV": -1.4}}, "states_at_the_fermi_level_per_eV_per_atom": 0.12, "mean_states_per_eV_per_atom_in_ranges_from_the_fermi_level": {"−1.5 to 0 eV": 0.35, "−0.3 to 0 eV": 0.11, "0 to 0.3 eV": 0.14, "0 to 1.5 eV": 0.081}, "shares_at_the_fermi_level_percent": {"O 2p": 62, "Ni 3d": 30, "Y 4d": 2, "Ca 3d": 2, "the rest": 4}, "states_at_the_fermi_level_per_eV_per_atom_of_its_element": {"Ca 3d": 0.013, "Y 4d": 0.016, "Ni 3d": 0.26, "O 2p": 0.14}}, "ground_state": {"method": "r²SCAN+U", "program": "our DFT code", "energy_above_hull_meV_per_atom": 59, "magnetic_order": "ferromagnetic", "kind_of_order_is_decided_in_this_method": false}, "notes_on_the_results": {"notes": ["Within 1.5 eV of the Fermi level the density of states, per eV and atom and averaged over about 0.1 eV, is highest (1.45) at −1.40 eV. It stays above half of that from −2.88 to −1.23 eV, which reaches beyond those 1.5 eV. Within 1.5 eV of the Fermi level it is lowest (0.041) at +1.30 eV.", "The remaining notes are on the crystal's structure and ground state.", "The magnetic order is undecided, since the lowest states are too close to rank with confidence.", "The Ni ions lie on a symmetry axis and, by a rough count from the net moment, may have their d level partly filled, and no run started from a Jahn–Teller distortion that alternates from ion to ion. So r²SCAN+U could have missed a gap that needs such a distortion, or an order of the orbitals or charges.", "The electrons with a U may settle in several states, and this is the lowest that a search found in this cell.", "The crystal comes out as a metal with its U, which suits insulators: a U favours moments, and an order of charges or orbitals that would open a gap can be missed."]}, "run_times": {"this_property": ["Our DFT code, r²SCAN+U single point with density of states, 2 runs (7 atoms, 10×10×10 k-mesh, 19×19×19 k-mesh for the density of states, spin-polarised): 40 to 48 s each on 16 vCPUs (AMD EPYC).", "Of these, the runs added for the analysis of the shells (methods run: r²SCAN+U) used 11 vCPU-minutes.", "Of these, the runs added for the analysis of the Fermi level (methods run: r²SCAN+U) used 13 vCPU-minutes.", "A calculation may also rest on runs that weren't added for it."]}}